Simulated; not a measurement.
{"formula": "Nd3InS6", "space_group": "Pnnm", "property": "infrared spectrum", "method": {"name": "r²SCAN, from the harmonic vibrations at Γ and the Born charges", "program": "our DFT code", "known_error": "In our tests of r²SCAN on 200 measured infrared and Raman lines of 41 crystals, half of the frequencies were within 1.6% and nine in ten within 7%, soft ones worst, but no intensity was compared with a measurement; none of those tests used our PAW files with 4f in the core."}, "notes": ["By symmetry, the optical modes are 18Ag + 18B1g + 9B2g + 9B3g, seen in Raman spectra alone; 10B1u + 21B2u + 21B3u, seen in infrared spectra alone; and 11Au, seen in neither.", "The lines are at their harmonic, transverse frequencies. Stability away from Γ wasn't calculated. Only some are described one by one, mostly the strongest. Intensities are areas, averaged over directions and for a mole of the formula as it's written. A relative one has the largest as 100, and is null where symmetry forbids the line. Brackets give the direction of the field that is absorbed. Only the main shares of the kinetic energy are given. A line with no motion named may still stretch bonds.", "The remaining notes are on the crystal's structure and ground state.", "Nd is calculated as trivalent, with its 4f electrons held in the core, so their moment and levels are left out. Its PAW file is pslibrary's, regenerated with an added f projector that was set by agreement with VASP.", "The gap in r²SCAN is typically 20 to 30% too narrow, by our tests."], "caution": "The crystal's structure or ground state is in some doubt; see the notes after the results.", "structure": {"cell": {"a": 13.866, "b": 16.783, "c": 3.971}, "sites": [["Nd", "4g", 0.2476, 0.1055, 0], ["Nd", "4g", 0.3116, 0.8539, 0], ["Nd", "4g", 0.4591, 0.2777, 0], ["In", "2a", 0, 0, 0], ["In", "2c", 0, 0.5, 0], ["S", "4g", 0.1107, 0.2522, 0], ["S", "4g", 0.1125, 0.8869, 0], ["S", "4g", 0.182, 0.7138, 0], ["S", "4g", 0.1878, 0.4806, 0], ["S", "4g", 0.4065, 0.5823, 0], ["S", "4g", 0.4791, 0.1025, 0]], "relaxed_in": "r²SCAN", "starting_structure": "a calculated one from the Materials Project"}, "values": {"infrared_active_lines": 52, "strongest_line_cm-1": 195, "its_intensity_km_per_mol": 1204, "total_intensity_km_per_mol": 5281, "highest_polar_longitudinal_frequency_cm-1": 388, "lines": [{"frequency_cm-1": 28, "symmetry": "Au", "relative_intensity": null, "raman_active": false, "kinetic_energy": "In 94%"}, {"frequency_cm-1": 159, "symmetry": "B2u (∥ b)", "relative_intensity": 13, "raman_active": false, "kinetic_energy": "In 40%, S 34%, Nd 26%"}, {"frequency_cm-1": 169, "symmetry": "B2u (∥ b)", "relative_intensity": 34, "raman_active": false, "kinetic_energy": "S 57%, Nd 28%, In 15%"}, {"frequency_cm-1": 169, "symmetry": "B1u (∥ c)", "relative_intensity": 29, "raman_active": false, "kinetic_energy": "S 85%"}, {"frequency_cm-1": 185, "symmetry": "B3u (∥ a)", "relative_intensity": 60, "raman_active": false, "kinetic_energy": "S 63%, Nd 24%"}, {"frequency_cm-1": 195, "symmetry": "B1u (∥ c)", "relative_intensity": 100, "raman_active": false, "kinetic_energy": "S 79%"}, {"frequency_cm-1": 202, "symmetry": "B1u (∥ c)", "relative_intensity": 19, "raman_active": false, "kinetic_energy": "S 96%"}, {"frequency_cm-1": 209, "symmetry": "B3u (∥ a)", "relative_intensity": 24, "raman_active": false, "kinetic_energy": "S 88%"}, {"frequency_cm-1": 214, "symmetry": "B2u (∥ b)", "relative_intensity": 41, "raman_active": false, "kinetic_energy": "S 90%"}, {"frequency_cm-1": 384, "symmetry": "B3u (∥ a)", "relative_intensity": 4, "raman_active": false, "kinetic_energy": "S 85%", "motion": "stretches In–S"}], "all_absorbing_lines_cm-1": [31, 48, 50, 63, 66, 71, 78, 82, 84, 84, 94, 94, 99, 107, 117, 125, 130, 134, 144, 150, 159, 166, 169, 169, 173, 181, 185, 194, 195, 200, 202, 209, 214, 222, 224, 225, 230, 236, 239, 246, 249, 251, 260, 265, 277, 279, 292, 296, 299, 300, 381, 384], "their_relative_intensities": [5, 0, 0, 3, 0, 0, 1, 0, 0, 1, 1, 0, 0, 2, 2, 2, 0, 0, 2, 3, 13, 11, 34, 29, 0, 6, 60, 7, 100, 11, 19, 24, 41, 0, 6, 8, 5, 0, 1, 3, 4, 1, 4, 2, 3, 1, 0, 13, 0, 1, 4, 4]}, "ground_state": {"method": "r²SCAN", "program": "our DFT code", "energy_above_hull_meV_per_atom": 0, "magnetic_order_without_4f_moments": "none"}, "notes_on_the_results": {"notes": ["The Born charges, as means over directions and each element's atoms, are 4.01 for Nd, 3.78 for In and −2.64 for S.", "The remaining notes are on the crystal's structure and ground state.", "The crystal's relaxation moved far from the starting structure.", "The crystal's relaxation began in space group P2_12_12 with 40 atoms in the primitive cell, and ended within 0.03 Å of the higher symmetry of space group Pnnm."]}, "run_times": {"this_property": ["Our DFT code, r²SCAN DFPT Γ-point phonons, permittivity and Born charges with their ground state (40 atoms, 28 k-points, 224-point k-mesh for the field's response in a reduced basis): 2.8 h on 16 vCPUs (AMD EPYC)."]}}